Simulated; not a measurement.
{"material": "amorphous HfO₂ on Si", "family": "amorphous oxides melted in DFT on cubic channels", "design": {"channel": "Si", "host": "Hf", "guest": null, "share": 0.5, "nitrogen": 0}, "what": "one periodic stack of amorphous HfO₂ and Si(001), with two interfaces", "formula": "Hf37O90Si88", "method": "A stack is periodic, with two abrupt interfaces on Si(001), and has no native oxide, interlayer, hydrogen or fixed charge. The insulator has just enough extra anions to take the electrons of the faces' cut bonds. The insulator was first melted and quenched between the faces by the learned potential PET-MAD. It was melted again by Langevin dynamics in r²SCAN (420 eV, Γ point, steps of 3 fs, every mass set to 25 u), for 3.6 ps at 4500 K, and cooled over 8.1 ps. The channel was held as the potential had left it, and its outer three planes were freed below 1100 K. Then r²SCAN relaxed it for up to about eight steps at one k-point, with the channel's inner planes held, and lined up the two sides by the potentials at their atoms. The insulator's edges are medians over 6 cells of the glass alone, which PET-MAD quenched and r²SCAN relaxed. They are from PBE0 with 1/ε∞ of exact exchange, in one snapshot of PET-MAD's zero-point and 300 K vibrations. The channel's edges are HSE06's at r²SCAN's lattice, with the valence edge raised as spin–orbit coupling raises r²SCAN's. The code is our DFT code, but for the channel's lattice and spin–orbit shift and the glass's ε∞, which are VASP's.", "check_against_measurements": {"summary": "This method failed its check, on eight pairs whose measured values were already known, all by internal photoemission in one group. The insulator's conduction edge over the channel's valence edge was 0.46 eV off about its mean miss (root mean square), where 0.35 was asked. The same stacks gave about 0.6 without the DFT melt, and one value for every pair would give 0.22. The edge lay 0.4 eV too low on silicon, on average, with ZrO₂'s 0.9 eV too low, and 0.4 eV too high on Ge and GaAs. Barriers for holes weren't scored. The channel's gap, which the barrier for electrons subtracts, is unchecked, as are the density, the permittivity and the bonds.", "properties": {}}, "caveats": ["The channel's faces keep much of the shape that the potential gave them. In trials, about three quarters of silicon's bonds to the insulator outlasted the DFT melt, and a third of Ge's and GaAs's. A silica-rich glass may melt only in part, as half or more of a silica layer's bonds outlasted it too.", "A stack has a gap if r²SCAN gives it over 0.3 eV at its one k-point. The others are averaged in, and the mean is unsound if they are the majority.", "By our own rule, a cell is partly crystallised if its cations' strongest Bragg peak is over half a perfect crystal's. Glassy ones have 0.15 to 0.4 of it, and some lie between.", "The hybrid's gaps of these glasses can miss those of real films by about 2 eV either way. Silica's is 9.9 eV against a measured 8.9 (Afanas'ev and Stesmans, 2000)."], "against_photoemission": "In this design's mean, the insulator's conduction edge over the channel's valence edge is 0.22 eV below the median of 3 series of measurements (whose values span 0.1 eV), and the barrier for holes is 0.84 eV above the median of 6 series of measurements (whose values span 0.6 eV). Without the DFT melt, the insulator's conduction edge over the channel's valence edge is 0.30 eV below the median of 3 series of measurements (whose values span 0.1 eV), and the barrier for holes is 0.92 eV above the median of 6 series of measurements (whose values span 0.6 eV).", "this_stack": {"electron_barrier_ev": 1.846, "hole_barrier_ev": 3.271, "r2scan_gap_at_one_k_point_ev": 1.243}, "mean_of_all_stacks": {"electron_barrier_ev": 1.695, "hole_barrier_ev": 3.421, "percent_with_a_gap": 100.0}, "partly_crystallised": false, "strongest_bragg_peak_of_the_cations": 0.358, "mean_atom_of_the_channel_faces": {"bonds_to_insulator_anions": 2.062, "bonds_to_insulator_cations": 0.0, "bonds_along_the_face": 0.0, "share_with_under_four_bonds": 0.0}, "largest_force_left_ev_angstrom": 0.054, "without_the_dft_melt": {"electron_barrier_ev": 2.119, "hole_barrier_ev": 2.997}, "share_of_face_bonds_that_outlasted_the_dft_melt": 0.7, "share_of_insulator_bonds_that_outlasted_it": 0.13, "oxygen_oxygen_bonds": 0, "structure_from_learned_potential": {"lattice_angstrom": [[10.88, 0.0, 0.0], [0.0, 10.88, 0.0], [0.0, 0.0, 30.08]], "sites_fractional": [["Si", 0.012, 0.0207, 0.4544], ["Si", 0.2259, 0.2213, 0.455], ["Si", 0.9672, 0.4609, 0.4536], ["Si", 0.2616, 0.7734, 0.4508], ["Si", 0.4746, 0.9821, 0.456], ["Si", 0.7613, 0.2557, 0.4528], ["Si", 0.5236, 0.5183, 0.4493], ["Si", 0.729, 0.7217, 0.4521], ["Si", 0.1209, 0.367, 0.4094], ["Si", 0.372, 0.1227, 0.4086], ["Si", 0.1176, 0.8773, 0.4076], ["Si", 0.3733, 0.6269, 0.4082], ["Si", 0.6263, 0.3706, 0.4064], ["Si", 0.8741, 0.1234, 0.4067], ["Si", 0.622, 0.8739, 0.411], ["Si", 0.8727, 0.6152, 0.4081], ["Si", 0.9991, 0.2475, 0.3614], ["Si", 0.2478, 0.9987, 0.362], ["Si", 0.9968, 0.7461, 0.3632], ["Si", 0.2465, 0.4979, 0.3641], ["Si", 0.4973, 0.2477, 0.3627], ["Si", 0.7467, 0.9973, 0.3635], ["Si", 0.4992, 0.7513, 0.3625], ["Si", 0.7486, 0.4969, 0.3609], ["Si", 0.125, 0.125, 0.3165], ["Si", 0.375, 0.375, 0.3165], ["Si", 0.125, 0.625, 0.3165], ["Si", 0.375, 0.875, 0.3165], ["Si", 0.625, 0.125, 0.3165], ["Si", 0.875, 0.375, 0.3165], ["Si", 0.625, 0.625, 0.3165], ["Si", 0.875, 0.875, 0.3165], ["Si", 0.0, 0.0, 0.2713], ["Si", 0.25, 0.25, 0.2713], ["Si", 0.0, 0.5, 0.2713], ["Si", 0.25, 0.75, 0.2713], ["Si", 0.5, 0.0, 0.2713], ["Si", 0.75, 0.25, 0.2713], ["Si", 0.5, 0.5, 0.2713], ["Si", 0.75, 0.75, 0.2713], ["Si", 0.125, 0.375, 0.2261], ["Si", 0.375, 0.125, 0.2261], ["Si", 0.125, 0.875, 0.2261], ["Si", 0.375, 0.625, 0.2261], ["Si", 0.625, 0.375, 0.2261], ["Si", 0.875, 0.125, 0.2261], ["Si", 0.625, 0.875, 0.2261], ["Si", 0.875, 0.625, 0.2261], ["Si", 0.0, 0.25, 0.1808], ["Si", 0.25, 0.0, 0.1808], ["Si", 0.0, 0.75, 0.1808], ["Si", 0.25, 0.5, 0.1808], ["Si", 0.5, 0.25, 0.1808], ["Si", 0.75, 0.0, 0.1808], ["Si", 0.5, 0.75, 0.1808], ["Si", 0.75, 0.5, 0.1808], ["Si", 0.125, 0.125, 0.1356], ["Si", 0.375, 0.375, 0.1356], ["Si", 0.125, 0.625, 0.1356], ["Si", 0.375, 0.875, 0.1356], ["Si", 0.625, 0.125, 0.1356], ["Si", 0.875, 0.375, 0.1356], ["Si", 0.625, 0.625, 0.1356], ["Si", 0.875, 0.875, 0.1356], ["Si", 0.9949, 0.0057, 0.0888], ["Si", 0.2435, 0.2584, 0.0928], ["Si", 0.9995, 0.5071, 0.0909], ["Si", 0.2503, 0.7531, 0.0876], ["Si", 0.5004, 0.0007, 0.0906], ["Si", 0.7485, 0.251, 0.089], ["Si", 0.4983, 0.5085, 0.0899], ["Si", 0.7495, 0.7522, 0.0903], ["Si", 0.1328, 0.3934, 0.0465], ["Si", 0.3728, 0.1354, 0.0509], ["Si", 0.1251, 0.8852, 0.0434], ["Si", 0.3852, 0.6377, 0.0411], ["Si", 0.6299, 0.3887, 0.046], ["Si", 0.8725, 0.1328, 0.0406], ["Si", 0.6326, 0.8834, 0.0449], ["Si", 0.8809, 0.6359, 0.0447], ["Si", 0.0109, 0.2671, 0.0031], ["Si", 0.2238, 0.0462, 0.0041], ["Si", 0.9755, 0.7894, 0.9991], ["Si", 0.2786, 0.4947, 0.9974], ["Si", 0.4776, 0.2827, 0.0085], ["Si", 0.759, 0.9926, 0.9926], ["Si", 0.5189, 0.7623, 0.9961], ["Si", 0.7894, 0.4793, 0.0027], ["Hf", 0.0094, 0.9672, 0.7209], ["O", 0.415, 0.7761, 0.5599], ["O", 0.3363, 0.2037, 0.6302], ["Hf", 0.7153, 0.6464, 0.9094], ["O", 0.4798, 0.6409, 0.6411], ["O", 0.9768, 0.3442, 0.6658], ["O", 0.7895, 0.5206, 0.9495], ["O", 0.4976, 0.0228, 0.5082], ["O", 0.6551, 0.0071, 0.7507], ["Hf", 0.8427, 0.256, 0.6254], ["O", 0.052, 0.0139, 0.9022], ["O", 0.2061, 0.1404, 0.8526], ["Hf", 0.4975, 0.6623, 0.8133], ["Hf", 0.3025, 0.7677, 0.713], ["Hf", 0.1657, 0.2385, 0.6566], ["Hf", 0.4917, 0.9622, 0.7865], ["O", 0.2855, 0.3288, 0.894], ["O", 0.1987, 0.3573, 0.7213], ["O", 0.4288, 0.8245, 0.8232], ["Hf", 0.9147, 0.2664, 0.7342], ["Hf", 0.0123, 0.0993, 0.83], ["O", 0.5306, 0.2043, 0.9673], ["Hf", 0.3946, 0.3615, 0.5394], ["O", 0.4719, 0.0937, 0.8883], ["O", 0.868, 0.8898, 0.9822], ["O", 0.0487, 0.1565, 0.7087], ["O", 0.4757, 0.4545, 0.4944], ["O", 0.2642, 0.1145, 0.7011], ["O", 0.0295, 0.5093, 0.4988], ["O", 0.6089, 0.6941, 0.9604], ["O", 0.1481, 0.8005, 0.7479], ["O", 0.3467, 0.8342, 0.6535], ["O", 0.9275, 0.9044, 0.5957], ["Hf", 0.6899, 0.049, 0.6862], ["O", 0.5677, 0.2736, 0.8434], ["O", 0.2006, 0.7277, 0.4972], ["O", 0.8811, 0.3627, 0.9899], ["O", 0.8203, 0.7802, 0.8915], ["O", 0.7875, 0.7655, 0.4986], ["Hf", 0.0558, 0.7811, 0.6248], ["O", 0.4464, 0.4293, 0.6006], ["O", 0.6419, 0.5406, 0.7852], ["O", 0.1119, 0.1411, 0.9915], ["O", 0.7516, 0.2906, 0.8987], ["O", 0.0594, 0.3157, 0.9513], ["O", 0.6719, 0.9206, 0.5691], ["O", 0.2624, 0.4949, 0.5555], ["Hf", 0.3938, 0.0192, 0.6658], ["O", 0.3567, 0.8842, 0.4708], ["Hf", 0.0049, 0.0432, 0.5639], ["Hf", 0.0682, 0.4976, 0.6864], ["Hf", 0.3796, 0.2233, 0.8462], ["O", 0.6226, 0.6219, 0.4653], ["O", 0.0514, 0.2699, 0.7916], ["O", 0.0327, 0.7442, 0.9526], ["O", 0.6718, 0.1543, 0.6217], ["O", 0.3811, 0.1075, 0.7922], ["Hf", 0.3477, 0.9327, 0.5451], ["O", 0.7266, 0.6199, 0.6951], ["O", 0.7488, 0.4056, 0.6156], ["O", 0.6543, 0.7841, 0.7894], ["O", 0.841, 0.1493, 0.5671], ["Hf", 0.6847, 0.4172, 0.8333], ["O", 0.8885, 0.826, 0.755], ["O", 0.3756, 0.3804, 0.9903], ["Hf", 0.7627, 0.6691, 0.7554], ["O", 0.9725, 0.6898, 0.568], ["O", 0.8623, 0.3604, 0.4691], ["Hf", 0.6526, 0.1042, 0.5518], ["O", 0.4433, 0.8677, 0.9692], ["Hf", 0.0415, 0.7465, 0.7972], ["Hf", 0.9749, 0.449, 0.8103], ["O", 0.5175, 0.1435, 0.6864], ["O", 0.8895, 0.0877, 0.7707], ["O", 0.5934, 0.5792, 0.8673], ["O", 0.403, 0.9161, 0.7302], ["O", 0.2449, 0.5454, 0.9478], ["O", 0.8285, 0.0741, 0.853], ["O", 0.9027, 0.6209, 0.797], ["Hf", 0.2331, 0.5024, 0.8842], ["O", 0.1734, 0.9595, 0.5642], ["O", 0.68, 0.0265, 0.945], ["O", 0.4392, 0.994, 0.5977], ["O", 0.0587, 0.4664, 0.873], ["O", 0.5504, 0.4054, 0.6761], ["O", 0.9591, 0.4506, 0.7395], ["Hf", 0.1426, 0.1738, 0.9151], ["O", 0.195, 0.6806, 0.601], ["O", 0.5792, 0.9174, 0.6627], ["O", 0.2826, 0.2587, 0.5028], ["O", 0.6993, 0.179, 0.4926], ["Hf", 0.9078, 0.377, 0.9132], ["O", 0.7826, 0.2232, 0.6913], ["Hf", 0.8036, 0.7875, 0.5624], ["O", 0.8174, 0.3437, 0.7958], ["Hf", 0.6426, 0.5377, 0.6461], ["O", 0.3176, 0.332, 0.7949], ["O", 0.859, 0.9823, 0.6841], ["O", 0.1868, 0.4215, 0.6377], ["Hf", 0.2839, 0.4918, 0.7625], ["O", 0.6859, 0.6923, 0.5999], ["O", 0.1217, 0.1185, 0.4691], ["Hf", 0.9957, 0.8374, 0.8957], ["Hf", 0.5292, 0.8093, 0.6114], ["O", 0.1321, 0.5555, 0.7883], ["O", 0.4008, 0.6419, 0.7544], ["O", 0.2827, 0.0579, 0.9519], ["Hf", 0.6731, 0.1302, 0.8808], ["O", 0.1207, 0.0337, 0.7779], ["O", 0.9969, 0.6527, 0.6652], ["O", 0.6243, 0.9996, 0.8345], ["O", 0.1069, 0.9027, 0.6701], ["Hf", 0.3175, 0.5502, 0.6222], ["Hf", 0.5148, 0.269, 0.6343], ["Hf", 0.7805, 0.9544, 0.7992], ["O", 0.5214, 0.2359, 0.5625], ["Hf", 0.2151, 0.1853, 0.7599], ["O", 0.9565, 0.9835, 0.5025], ["Hf", 0.4699, 0.0396, 0.9492], ["Hf", 0.1255, 0.6132, 0.5388], ["O", 0.2445, 0.5878, 0.6944], ["O", 0.8313, 0.4961, 0.8654], ["O", 0.047, 0.1754, 0.6102], ["O", 0.1045, 0.7291, 0.8599], ["O", 0.964, 0.9008, 0.8285], ["O", 0.9928, 0.238, 0.8785], ["O", 0.3517, 0.5519, 0.8347]]}, "structure_after_r2scan_melt": {"lattice_angstrom": [[10.88, 0.0, 0.0], [0.0, 10.88, 0.0], [0.0, 0.0, 30.08]], "sites_fractional": [["Si", 0.0123, 0.0128, 0.4483], ["Si", 0.2243, 0.211, 0.4608], ["Si", 0.9716, 0.4572, 0.4532], ["Si", 0.2437, 0.7597, 0.4577], ["Si", 0.459, 0.9586, 0.4594], ["Si", 0.7623, 0.2556, 0.4564], ["Si", 0.5173, 0.507, 0.449], ["Si", 0.7245, 0.7139, 0.4543], ["Si", 0.1236, 0.3617, 0.4109], ["Si", 0.3688, 0.1104, 0.4123], ["Si", 0.1203, 0.8714, 0.4054], ["Si", 0.3639, 0.6205, 0.4124], ["Si", 0.6237, 0.3607, 0.408], ["Si", 0.8674, 0.1242, 0.4075], ["Si", 0.6198, 0.8725, 0.4148], ["Si", 0.8732, 0.6153, 0.4093], ["Si", 0.9983, 0.247, 0.363], ["Si", 0.2474, 0.996, 0.3616], ["Si", 0.9933, 0.7418, 0.3621], ["Si", 0.2441, 0.4943, 0.3649], ["Si", 0.4929, 0.2395, 0.3637], ["Si", 0.7438, 0.9954, 0.3638], ["Si", 0.4952, 0.7472, 0.3654], ["Si", 0.7469, 0.4919, 0.3621], ["Si", 0.125, 0.125, 0.3165], ["Si", 0.375, 0.375, 0.3165], ["Si", 0.125, 0.625, 0.3165], ["Si", 0.375, 0.875, 0.3165], ["Si", 0.625, 0.125, 0.3165], ["Si", 0.875, 0.375, 0.3165], ["Si", 0.625, 0.625, 0.3165], ["Si", 0.875, 0.875, 0.3165], ["Si", 0.0, 0.0, 0.2713], ["Si", 0.25, 0.25, 0.2713], ["Si", 0.0, 0.5, 0.2713], ["Si", 0.25, 0.75, 0.2713], ["Si", 0.5, 0.0, 0.2713], ["Si", 0.75, 0.25, 0.2713], ["Si", 0.5, 0.5, 0.2713], ["Si", 0.75, 0.75, 0.2713], ["Si", 0.125, 0.375, 0.2261], ["Si", 0.375, 0.125, 0.2261], ["Si", 0.125, 0.875, 0.2261], ["Si", 0.375, 0.625, 0.2261], ["Si", 0.625, 0.375, 0.2261], ["Si", 0.875, 0.125, 0.2261], ["Si", 0.625, 0.875, 0.2261], ["Si", 0.875, 0.625, 0.2261], ["Si", 0.0, 0.25, 0.1808], ["Si", 0.25, 0.0, 0.1808], ["Si", 0.0, 0.75, 0.1808], ["Si", 0.25, 0.5, 0.1808], ["Si", 0.5, 0.25, 0.1808], ["Si", 0.75, 0.0, 0.1808], ["Si", 0.5, 0.75, 0.1808], ["Si", 0.75, 0.5, 0.1808], ["Si", 0.125, 0.125, 0.1356], ["Si", 0.375, 0.375, 0.1356], ["Si", 0.125, 0.625, 0.1356], ["Si", 0.375, 0.875, 0.1356], ["Si", 0.625, 0.125, 0.1356], ["Si", 0.875, 0.375, 0.1356], ["Si", 0.625, 0.625, 0.1356], ["Si", 0.875, 0.875, 0.1356], ["Si", 0.9979, 0.0022, 0.0869], ["Si", 0.2517, 0.2498, 0.0914], ["Si", 0.0001, 0.5064, 0.0896], ["Si", 0.2463, 0.752, 0.0869], ["Si", 0.5002, 0.9989, 0.0893], ["Si", 0.7474, 0.2489, 0.0865], ["Si", 0.4996, 0.5028, 0.0873], ["Si", 0.7513, 0.7491, 0.0909], ["Si", 0.1264, 0.3759, 0.0462], ["Si", 0.3838, 0.1362, 0.044], ["Si", 0.1262, 0.8832, 0.0378], ["Si", 0.3756, 0.6305, 0.0407], ["Si", 0.6254, 0.3819, 0.0397], ["Si", 0.8705, 0.1248, 0.0384], ["Si", 0.6226, 0.8679, 0.0456], ["Si", 0.8795, 0.6383, 0.042], ["Si", 0.0101, 0.2567, 0.9988], ["Si", 0.2387, 0.0356, 0.9987], ["Si", 0.9667, 0.7913, 0.9933], ["Si", 0.2601, 0.4876, 0.9988], ["Si", 0.4728, 0.285, 0.9952], ["Si", 0.7444, 0.9801, 0.996], ["Si", 0.4985, 0.756, 0.9935], ["Si", 0.786, 0.4812, 0.0013], ["Hf", 0.3586, 0.9162, 0.7409], ["O", 0.4804, 0.4502, 0.4972], ["O", 0.4932, 0.9966, 0.5116], ["Hf", 0.9209, 0.1844, 0.7146], ["O", 0.5062, 0.2673, 0.7877], ["O", 0.981, 0.527, 0.885], ["O", 0.5617, 0.6716, 0.955], ["O", 0.5825, 0.6666, 0.5766], ["O", 0.3079, 0.7338, 0.7229], ["Hf", 0.8391, 0.9766, 0.632], ["O", 0.015, 0.0103, 0.916], ["O", 0.2643, 0.6367, 0.869], ["Hf", 0.918, 0.8794, 0.8869], ["Hf", 0.358, 0.9247, 0.564], ["Hf", 0.5013, 0.6646, 0.7318], ["Hf", 0.6129, 0.8308, 0.833], ["O", 0.2801, 0.0451, 0.9426], ["O", 0.0489, 0.3144, 0.6987], ["O", 0.7162, 0.2129, 0.8296], ["Hf", 0.3541, 0.2104, 0.8192], ["Hf", 0.8067, 0.057, 0.8076], ["O", 0.6548, 0.0172, 0.9549], ["Hf", 0.4825, 0.5087, 0.5583], ["O", 0.4806, 0.8103, 0.7775], ["O", 0.85, 0.8807, 0.9768], ["O", 0.4637, 0.6423, 0.6645], ["O", 0.537, 0.9222, 0.594], ["O", 0.3208, 0.588, 0.5544], ["O", 0.044, 0.4984, 0.4983], ["O", 0.766, 0.722, 0.8792], ["O", 0.0139, 0.7579, 0.9423], ["O", 0.2201, 0.503, 0.6879], ["O", 0.7877, 0.9831, 0.5681], ["Hf", 0.5922, 0.7718, 0.6366], ["O", 0.5083, 0.9126, 0.8782], ["O", 0.1559, 0.7276, 0.5026], ["O", 0.7613, 0.5188, 0.9483], ["O", 0.7233, 0.7127, 0.7921], ["O", 0.7673, 0.7322, 0.5063], ["Hf", 0.2716, 0.6748, 0.6568], ["O", 0.2029, 0.2564, 0.6384], ["O", 0.8553, 0.151, 0.6511], ["O", 0.1265, 0.1376, 0.9893], ["O", 0.8954, 0.3796, 0.9893], ["O", 0.0323, 0.279, 0.9426], ["O", 0.7743, 0.7267, 0.6172], ["O", 0.1231, 0.6011, 0.6179], ["Hf", 0.1086, 0.7334, 0.7475], ["O", 0.3528, 0.8554, 0.4779], ["Hf", 0.753, 0.3231, 0.6132], ["Hf", 0.2294, 0.1991, 0.7016], ["Hf", 0.6441, 0.5943, 0.9037], ["O", 0.6168, 0.6138, 0.4621], ["O", 0.0892, 0.0882, 0.7223], ["O", 0.3951, 0.5552, 0.7753], ["O", 0.9916, 0.8872, 0.604], ["O", 0.7428, 0.2725, 0.9184], ["Hf", 0.9646, 0.7135, 0.6391], ["O", 0.9489, 0.2911, 0.8609], ["O", 0.9252, 0.3744, 0.6145], ["O", 0.6749, 0.7096, 0.7014], ["O", 0.6362, 0.176, 0.5971], ["Hf", 0.782, 0.5005, 0.7162], ["O", 0.1341, 0.569, 0.7744], ["O", 0.3627, 0.3853, 0.9822], ["Hf", 0.8884, 0.3825, 0.9144], ["O", 0.3697, 0.0868, 0.5963], ["O", 0.8611, 0.364, 0.4701], ["Hf", 0.2899, 0.2573, 0.5775], ["O", 0.7609, 0.9482, 0.86], ["Hf", 0.3961, 0.5432, 0.8439], ["Hf", 0.252, 0.4454, 0.755], ["O", 0.7009, 0.4569, 0.5692], ["O", 0.483, 0.8772, 0.687], ["O", 0.536, 0.665, 0.8529], ["O", 0.5234, 0.4461, 0.8862], ["O", 0.1866, 0.5422, 0.9553], ["O", 0.2061, 0.2648, 0.7672], ["O", 0.948, 0.1886, 0.7855], ["Hf", 0.1121, 0.6334, 0.9038], ["O", 0.9191, 0.5638, 0.6763], ["O", 0.5121, 0.2155, 0.9493], ["O", 0.3188, 0.8036, 0.61], ["O", 0.9729, 0.9831, 0.8278], ["O", 0.9314, 0.7549, 0.7644], ["O", 0.9621, 0.6684, 0.5651], ["Hf", 0.1109, 0.0675, 0.7912], ["O", 0.3408, 0.0546, 0.691], ["O", 0.5999, 0.5034, 0.7364], ["O", 0.2785, 0.2398, 0.5102], ["O", 0.7086, 0.1787, 0.4993], ["Hf", 0.5996, 0.2746, 0.8826], ["O", 0.8885, 0.8442, 0.6805], ["Hf", 0.644, 0.0659, 0.5469], ["O", 0.6748, 0.9462, 0.7816], ["Hf", 0.7636, 0.6321, 0.5608], ["O", 0.3056, 0.3896, 0.828], ["O", 0.4317, 0.3587, 0.5888], ["O", 0.1864, 0.9515, 0.5453], ["Hf", 0.5531, 0.3152, 0.7269], ["O", 0.1595, 0.3952, 0.5765], ["O", 0.109, 0.1158, 0.4674], ["Hf", 0.8657, 0.6379, 0.8257], ["Hf", 0.0362, 0.8574, 0.5401], ["O", 0.7835, 0.3138, 0.7403], ["O", 0.6949, 0.3986, 0.6674], ["O", 0.433, 0.8764, 0.9706], ["Hf", 0.1302, 0.1361, 0.914], ["O", 0.1759, 0.8901, 0.7718], ["O", 0.8449, 0.0248, 0.7387], ["O", 0.3221, 0.0624, 0.7803], ["O", 0.8743, 0.5024, 0.7778], ["Hf", 0.0885, 0.4135, 0.6427], ["Hf", 0.7806, 0.838, 0.736], ["Hf", 0.846, 0.339, 0.811], ["O", 0.112, 0.7529, 0.681], ["Hf", 0.508, 0.0415, 0.6525], ["O", 0.9548, 0.9397, 0.4913], ["Hf", 0.4791, 0.0155, 0.9289], ["Hf", 0.1393, 0.5638, 0.5485], ["O", 0.579, 0.1652, 0.6911], ["O", 0.4573, 0.1562, 0.8717], ["O", 0.6768, 0.9393, 0.658], ["O", 0.7652, 0.4753, 0.8555], ["O", 0.1884, 0.1374, 0.8498], ["O", 0.3747, 0.3277, 0.7107], ["O", 0.0031, 0.7447, 0.854]]}, "structure_after_r2scan": {"lattice_angstrom": [[10.88, 0.0, 0.0], [0.0, 10.88, 0.0], [0.0, 0.0, 30.08]], "sites_fractional": [["Si", 0.0149, 0.017, 0.4482], ["Si", 0.2261, 0.2165, 0.46], ["Si", 0.976, 0.4588, 0.4538], ["Si", 0.2464, 0.7663, 0.4584], ["Si", 0.4645, 0.9611, 0.4592], ["Si", 0.7657, 0.2566, 0.4549], ["Si", 0.5181, 0.5089, 0.4495], ["Si", 0.7279, 0.715, 0.4541], ["Si", 0.126, 0.3618, 0.4105], ["Si", 0.3712, 0.1151, 0.4132], ["Si", 0.1247, 0.8736, 0.4062], ["Si", 0.3621, 0.6206, 0.4126], ["Si", 0.6258, 0.3654, 0.4076], ["Si", 0.8702, 0.123, 0.4065], ["Si", 0.6203, 0.8684, 0.4132], ["Si", 0.8758, 0.6141, 0.4099], ["Si", 0.9992, 0.2468, 0.3618], ["Si", 0.2509, 0.999, 0.362], ["Si", 0.9969, 0.7449, 0.3631], ["Si", 0.2445, 0.4955, 0.3641], ["Si", 0.4956, 0.2425, 0.364], ["Si", 0.743, 0.995, 0.3637], ["Si", 0.4934, 0.7463, 0.3648], ["Si", 0.7486, 0.4958, 0.362], ["Si", 0.125, 0.125, 0.3165], ["Si", 0.375, 0.375, 0.3165], ["Si", 0.125, 0.625, 0.3165], ["Si", 0.375, 0.875, 0.3165], ["Si", 0.625, 0.125, 0.3165], ["Si", 0.875, 0.375, 0.3165], ["Si", 0.625, 0.625, 0.3165], ["Si", 0.875, 0.875, 0.3165], ["Si", 0.0, 0.0, 0.2713], ["Si", 0.25, 0.25, 0.2713], ["Si", 0.0, 0.5, 0.2713], ["Si", 0.25, 0.75, 0.2713], ["Si", 0.5, 0.0, 0.2713], ["Si", 0.75, 0.25, 0.2713], ["Si", 0.5, 0.5, 0.2713], ["Si", 0.75, 0.75, 0.2713], ["Si", 0.125, 0.375, 0.2261], ["Si", 0.375, 0.125, 0.2261], ["Si", 0.125, 0.875, 0.2261], ["Si", 0.375, 0.625, 0.2261], ["Si", 0.625, 0.375, 0.2261], ["Si", 0.875, 0.125, 0.2261], ["Si", 0.625, 0.875, 0.2261], ["Si", 0.875, 0.625, 0.2261], ["Si", 0.0, 0.25, 0.1808], ["Si", 0.25, 0.0, 0.1808], ["Si", 0.0, 0.75, 0.1808], ["Si", 0.25, 0.5, 0.1808], ["Si", 0.5, 0.25, 0.1808], ["Si", 0.75, 0.0, 0.1808], ["Si", 0.5, 0.75, 0.1808], ["Si", 0.75, 0.5, 0.1808], ["Si", 0.125, 0.125, 0.1356], ["Si", 0.375, 0.375, 0.1356], ["Si", 0.125, 0.625, 0.1356], ["Si", 0.375, 0.875, 0.1356], ["Si", 0.625, 0.125, 0.1356], ["Si", 0.875, 0.375, 0.1356], ["Si", 0.625, 0.625, 0.1356], ["Si", 0.875, 0.875, 0.1356], ["Si", 0.9966, 0.005, 0.0873], ["Si", 0.2517, 0.2508, 0.0911], ["Si", 0.0011, 0.5056, 0.0898], ["Si", 0.2472, 0.7534, 0.0868], ["Si", 0.5021, 0.9995, 0.0892], ["Si", 0.747, 0.2507, 0.0874], ["Si", 0.4991, 0.5062, 0.0878], ["Si", 0.752, 0.7487, 0.0908], ["Si", 0.1311, 0.381, 0.0471], ["Si", 0.3843, 0.1358, 0.0445], ["Si", 0.127, 0.8867, 0.039], ["Si", 0.3772, 0.6347, 0.0401], ["Si", 0.6252, 0.3827, 0.0407], ["Si", 0.8707, 0.1295, 0.0387], ["Si", 0.6273, 0.8687, 0.0458], ["Si", 0.8836, 0.6392, 0.0426], ["Si", 0.0118, 0.2614, 0.0003], ["Si", 0.2391, 0.0428, 0.9987], ["Si", 0.9718, 0.7957, 0.9936], ["Si", 0.2639, 0.4891, 0.9991], ["Si", 0.474, 0.2845, 0.9951], ["Si", 0.7487, 0.9825, 0.9971], ["Si", 0.5028, 0.764, 0.9933], ["Si", 0.7874, 0.484, 0.0022], ["Hf", 0.3657, 0.9244, 0.7408], ["O", 0.4844, 0.4491, 0.4975], ["O", 0.5013, 0.0038, 0.5108], ["Hf", 0.929, 0.1933, 0.7157], ["O", 0.515, 0.276, 0.7868], ["O", 0.9933, 0.5321, 0.8857], ["O", 0.57, 0.6828, 0.9541], ["O", 0.5847, 0.6726, 0.5771], ["O", 0.3166, 0.7441, 0.7223], ["Hf", 0.8494, 0.9853, 0.6322], ["O", 0.0186, 0.015, 0.9158], ["O", 0.2745, 0.644, 0.8707], ["Hf", 0.9227, 0.8846, 0.8867], ["Hf", 0.3628, 0.9319, 0.564], ["Hf", 0.5097, 0.6721, 0.7327], ["Hf", 0.621, 0.8416, 0.8329], ["O", 0.2846, 0.0535, 0.9439], ["O", 0.0553, 0.3244, 0.6997], ["O", 0.7262, 0.2227, 0.8303], ["Hf", 0.3632, 0.219, 0.819], ["Hf", 0.815, 0.0654, 0.8082], ["O", 0.6568, 0.0157, 0.9562], ["Hf", 0.4872, 0.5157, 0.5575], ["O", 0.4901, 0.822, 0.7764], ["O", 0.8562, 0.8861, 0.9763], ["O", 0.4709, 0.6485, 0.6654], ["O", 0.545, 0.9293, 0.5937], ["O", 0.3253, 0.5902, 0.5522], ["O", 0.0455, 0.5039, 0.4983], ["O", 0.778, 0.7298, 0.8795], ["O", 0.0207, 0.7644, 0.9427], ["O", 0.224, 0.516, 0.6897], ["O", 0.7993, 0.9859, 0.5679], ["Hf", 0.5973, 0.7806, 0.6377], ["O", 0.5154, 0.9222, 0.8777], ["O", 0.1603, 0.7351, 0.5036], ["O", 0.7691, 0.5243, 0.9492], ["O", 0.7341, 0.7236, 0.7925], ["O", 0.7747, 0.7383, 0.5053], ["Hf", 0.2794, 0.6818, 0.6575], ["O", 0.2094, 0.2634, 0.6393], ["O", 0.8683, 0.1595, 0.6523], ["O", 0.1258, 0.1417, 0.9901], ["O", 0.8979, 0.3836, 0.9905], ["O", 0.0357, 0.2841, 0.944], ["O", 0.7803, 0.7351, 0.6175], ["O", 0.1309, 0.6085, 0.6179], ["Hf", 0.1178, 0.7424, 0.748], ["O", 0.3587, 0.8585, 0.478], ["Hf", 0.7614, 0.3309, 0.6138], ["Hf", 0.2371, 0.2081, 0.7024], ["Hf", 0.655, 0.6031, 0.9031], ["O", 0.6173, 0.6157, 0.4643], ["O", 0.0972, 0.0965, 0.7237], ["O", 0.404, 0.5644, 0.7759], ["O", 0.0007, 0.8919, 0.6049], ["O", 0.7495, 0.2819, 0.9201], ["Hf", 0.9728, 0.722, 0.6392], ["O", 0.9581, 0.298, 0.863], ["O", 0.9322, 0.3852, 0.6143], ["O", 0.6807, 0.7227, 0.7033], ["O", 0.647, 0.1819, 0.597], ["Hf", 0.7921, 0.505, 0.7169], ["O", 0.1423, 0.5822, 0.7768], ["O", 0.3647, 0.3842, 0.9816], ["Hf", 0.8958, 0.3901, 0.9159], ["O", 0.3762, 0.0952, 0.5962], ["O", 0.8659, 0.3631, 0.4701], ["Hf", 0.2937, 0.2648, 0.577], ["O", 0.7673, 0.9579, 0.8612], ["Hf", 0.4059, 0.5524, 0.8443], ["Hf", 0.2577, 0.455, 0.7565], ["O", 0.7079, 0.465, 0.5694], ["O", 0.4856, 0.8855, 0.6859], ["O", 0.5477, 0.673, 0.8524], ["O", 0.5335, 0.4537, 0.8857], ["O", 0.1895, 0.5497, 0.9572], ["O", 0.2121, 0.2725, 0.7685], ["O", 0.9576, 0.1978, 0.7862], ["Hf", 0.12, 0.6414, 0.9049], ["O", 0.9261, 0.5732, 0.6773], ["O", 0.5159, 0.2205, 0.9482], ["O", 0.3246, 0.8071, 0.6095], ["O", 0.9813, 0.9886, 0.8274], ["O", 0.9423, 0.7617, 0.7648], ["O", 0.969, 0.6789, 0.5646], ["Hf", 0.1202, 0.0752, 0.7924], ["O", 0.3489, 0.0654, 0.6912], ["O", 0.6126, 0.5101, 0.7382], ["O", 0.276, 0.2452, 0.5103], ["O", 0.7129, 0.1816, 0.4983], ["Hf", 0.6062, 0.2828, 0.8839], ["O", 0.8968, 0.8547, 0.6801], ["Hf", 0.6547, 0.0688, 0.5469], ["O", 0.6844, 0.9543, 0.782], ["Hf", 0.7691, 0.6407, 0.5609], ["O", 0.3158, 0.398, 0.8282], ["O", 0.4332, 0.3684, 0.5895], ["O", 0.1908, 0.9589, 0.5459], ["Hf", 0.5577, 0.3252, 0.7264], ["O", 0.1639, 0.4033, 0.5766], ["O", 0.1117, 0.1202, 0.4666], ["Hf", 0.8767, 0.6454, 0.8254], ["Hf", 0.0416, 0.8624, 0.5404], ["O", 0.7952, 0.3213, 0.74], ["O", 0.7029, 0.4083, 0.6673], ["O", 0.4334, 0.8823, 0.9709], ["Hf", 0.1321, 0.1439, 0.9148], ["O", 0.1855, 0.8991, 0.7713], ["O", 0.856, 0.0308, 0.7402], ["O", 0.3283, 0.0707, 0.7808], ["O", 0.8853, 0.5109, 0.7779], ["Hf", 0.0932, 0.4224, 0.6434], ["Hf", 0.793, 0.8473, 0.737], ["Hf", 0.8577, 0.3477, 0.8123], ["O", 0.1184, 0.761, 0.6816], ["Hf", 0.5126, 0.0512, 0.6518], ["O", 0.9595, 0.946, 0.4916], ["Hf", 0.4854, 0.0215, 0.9296], ["Hf", 0.142, 0.5708, 0.5486], ["O", 0.5817, 0.1777, 0.6901], ["O", 0.4674, 0.1628, 0.8708], ["O", 0.6849, 0.951, 0.6579], ["O", 0.7767, 0.4821, 0.8566], ["O", 0.1957, 0.1457, 0.8514], ["O", 0.3796, 0.3416, 0.7129], ["O", 0.0147, 0.7525, 0.8545]]}, "definitions": "The barrier for holes is the channel's valence edge less the insulator's, and that for electrons is the insulator's conduction edge less the channel's. By our own rule, the glass's valence edge passes over one filled level for every 20 anions, which in oxides usually puts it 0.2 to 0.7 eV under the highest, and with nitrogen can put it further. Its conduction edge passes over up to as many empty levels that are spread over fewer than ten atoms.", "run_times": ["r²SCAN and HSE06 on the channel's crystal in our DFT code (8 atoms): 26 s on 16 vCPUs (Intel Xeon).", "melt, quench and vibrations of the glass with PET-MAD, 6 runs (99 atoms): 858 to 1,550 s each on 4 vCPUs (AMD EPYC, Intel Xeon).", "r²SCAN relaxation of the glass in our DFT code, 6 runs (99 atoms): 121 to 575 s each on 16 vCPUs (AMD EPYC, Intel Xeon).", "levels of the glass in our DFT code, once with HSE06 and twice with dielectric-dependent PBE0, 6 runs (99 atoms): 457 to 883 s each on 16 vCPUs (AMD EPYC, Intel Xeon).", "melt and quench of the insulator on the channel with PET-MAD, 10 runs (215 atoms): 598 to 1,640 s each on 16 vCPUs (AMD EPYC, Intel Xeon).", "r²SCAN dynamics of the stack in our DFT code, 390 runs (215 atoms): 510 to 4,193 s each on 16 vCPUs (AMD EPYC, Intel Xeon).", "r²SCAN relaxation of the stack in our DFT code, 20 runs (215 atoms): 111 to 250 s each on 16 vCPUs (AMD EPYC, Intel Xeon)."]}